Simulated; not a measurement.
{"material": "Al0.67Sc0.33N with La on 16.7% of the cation sites, as a (0001) film at -1% biaxial strain", "series": ["Wurtzites with 8 La on cation sites, in a cell of 48 formula units, as a film at -1% strain: the host changes", "Al0.67Sc0.33N with 8 X on cation sites, in a cell of 48 formula units, as a film at -1% strain: the element X changes", "Al0.67Sc0.33N with n La on cation sites, in a cell of 48 formula units, as a film at -1% strain: the number n changes", "Al0.67Sc0.33N with 8 La on cation sites, in a cell of 48 formula units, as a film: the strain changes"], "method": "Plane-wave PAW DFT in our DFT code, with static nuclei, in a neutral periodic cell of 48 formula units, Al24Sc16La8N48. Structures were searched with the learned potential PET-MAD, which also proposed the steps, and relaxed on r²SCAN+rVV10's forces at the k-point (¼, ¼, ¼). Values in r²SCAN, PBEsol and LDA are each relaxed again in that functional, on its own lattice, and HSE06's are single points on the r²SCAN+rVV10 structures. Energies, gaps and charges are taken on four k-points that include Γ, after a search for lower electronic states, which also tries spin in the main method, and in the others if the gap is narrow. A gap is between the last filled and the first empty level there, a defect's included. The smooth cutoff is centred at 570 eV, or 510 eV in HSE06. The film is a bulk cell with no surfaces, whose plane is held at this strain from the same composition's stress-free wurtzite phase (positive is tensile). Its height is free. The cations are in one fixed quasi-random arrangement. Coordinations are Hoppe's effective ones, with their weighted bond lengths. The layered structure is the wurtzite's own cell, relaxed with each column's mean buckling held at zero, so it needn't be a minimum. Two cells' levels are lined up by the mean electrostatic potential at their N atoms. There is no vibrational, surface or interface energy.", "known_errors": ["The checks against measurements give mean differences, for r²SCAN+rVV10 unless another method is named. Our marks were set beforehand. A value's is in brackets, and changes between compositions or stresses have to be within 50% of their size, with 80% going the right way.", "The lattice constant a, against AlScN and GaScN films: 0.8% off on 13 values (mark 1%); the changes are 31% off; 9 of 9 go the right way. This met our marks.", "The ratio c/a, against AlScN, AlBN, GaScN and ZnMgO films: 0.9% off on 20 values (mark 1.5%); the changes are 33% off; 12 of 12 go the right way. This met our marks.", "The HSE06 gap, against AlScN, AlBN, AlYN and ZnMgO films: 12% off on 13 values (mark 10%); the changes are 39% off; 7 of 8 go the right way. This missed our marks.", "The dopant's share past which rock salt is lower than wurtzite, against where it first appears in films: 33% off on 4 values (mark 25%). This missed our marks. It's 49% against 35 to 40% in AlScN, 37% against 58% in ZnMgO, and 19% against 30% in AlCrN.", "Other dopants weren't checked, nor the effects of vacancies or strain.", "VASP's r²SCAN+rVV10 differs by 1% on 7 energies (of 339 meV per formula unit on average).", "In undoped crystals, on 33 energies (of 350 meV per formula unit on average), the differences from the RPA are 3% for r²SCAN+rVV10, 5% for r²SCAN, 9% for PBEsol, 6% for LDA and 4% for HSE06.", "A doped cell's stress-free phases are searched twice, the second time harder. So a lower form may remain.", "Another quasi-random arrangement of the dopants changed 36 energies between phases by 5% on average, and 27 meV per formula unit at most."], "doubts": ["Some of these results are doubtful; see the notes after them."], "energy_over_the_wurtzite_phase_meV_per_formula_unit": {"layered hexagonal (held flat)": {"r²SCAN+rVV10": 293.9, "r²SCAN": 297.0, "HSE06": 297.1, "methods_agree_on_the_sign": "yes among these, but there is no value in PBEsol and LDA"}}, "lowest_of_these": {"r²SCAN+rVV10": "wurtzite", "r²SCAN": "wurtzite", "PBEsol": "wurtzite", "LDA": "wurtzite", "HSE06": "wurtzite"}, "changes": {"from": "Al0.67Sc0.33N with La on 16.7% of the cation sites, as a (0001) film at 0% biaxial strain", "the layered hexagonal (held flat) phase's energy over the wurtzite phase's, in meV per formula unit": {"r²SCAN+rVV10": 40.7, "r²SCAN": 40.1, "HSE06": 41.9, "methods_agree_on_the_sign": "yes among these, but there is no value in PBEsol and LDA", "note": "The other case's record lists a doubt on this."}, "the wurtzite phase's gap, in eV": {"r²SCAN+rVV10": 0.03, "r²SCAN": 0.03, "PBEsol": 0.02, "LDA": 0.02, "HSE06": 0.04, "methods_agree_on_the_sign": "too close to tell"}, "the wurtzite phase's last filled and first empty levels, in eV": {"HSE06": [0.0, 0.05]}}, "phases": {"wurtzite": {"search": "PET-MAD relaxed 25 starts, of which 25 kept this phase, and r²SCAN+rVV10 refined 2.", "r²SCAN+rVV10": {"a_A": 3.383, "c_A": 5.218, "c_over_a": 1.543, "mean_u": 0.3947, "least_and_most_buckling_of_a_column_A": [0.23, 0.76], "volume_per_cation_site_A3": 25.85, "by_element": {"Al": {"coordination": 3.9, "bond_A": 1.916, "bader_charge_e": 2.48}, "Sc": {"coordination": 4.0, "bond_A": 2.105, "bader_charge_e": 1.87}, "La": {"coordination": 4.1, "bond_A": 2.372, "bader_charge_e": 1.8}, "N": {"coordination": 3.4, "bond_A": 1.984, "bader_charge_e": -2.16}}, "mean_stress_in_the_plane_GPa": -2.0}, "r²SCAN": {"a_A": 3.389, "c_A": 5.233}, "PBEsol": {"a_A": 3.385, "c_A": 5.193}, "LDA": {"a_A": 3.358, "c_A": 5.143}, "gap_eV": {"r²SCAN+rVV10": 2.51, "r²SCAN": 2.53, "PBEsol": 2.12, "LDA": 2.14, "HSE06": 3.28}}, "layered hexagonal (held flat)": {"r²SCAN+rVV10": {"a_A": 3.383, "c_A": 4.919, "c_over_a": 1.454, "mean_u": 0.5, "least_and_most_buckling_of_a_column_A": [0.0, 0.0], "volume_per_cation_site_A3": 24.37, "by_element": {"Al": {"coordination": 3.5, "bond_A": 1.869, "bader_charge_e": 2.48}, "Sc": {"coordination": 4.1, "bond_A": 2.084, "bader_charge_e": 1.86}, "La": {"coordination": 3.9, "bond_A": 2.328, "bader_charge_e": 1.76}, "N": {"coordination": 3.1, "bond_A": 1.941, "bader_charge_e": -2.15}}, "mean_stress_in_the_plane_GPa": -15.6}, "r²SCAN": {"a_A": 3.389, "c_A": 4.991}, "gap_eV": {"r²SCAN+rVV10": 1.72, "r²SCAN": 1.85, "HSE06": 2.32}, "last_filled_and_first_empty_levels'_shifts_from_the_wurtzite_phase_eV": {"HSE06": [0.42, -0.54]}}}, "r²SCAN+rVV10_structure_of_the_wurtzite_phase": {"cell_A": [[10.148, 0.0, 0.0], [0.0, 11.717, 0.0], [0.0, 0.0, 10.437]], "fractional_positions": {"Al": "0.0028 0.0074 0.0050; 0.1673 0.2367 0.0180; 0.9907 0.1499 0.2442; 0.9935 0.9975 0.4955; 0.9973 0.1441 0.7520; 0.1649 0.9320 0.2497; 0.0238 0.5085 0.5140; 0.0003 0.6769 0.7740; 0.1568 0.9244 0.7568; 0.3472 0.1633 0.2516; 0.5010 0.4029 0.2721; 0.5143 0.2481 0.4914; 0.3548 0.5028 0.0129; 0.4927 0.7552 0.0140; 0.4996 0.9289 0.2507; 0.4793 0.7606 0.4947; 0.4940 0.9158 0.7585; 0.8478 0.2367 0.9999; 0.6708 0.1753 0.2413; 0.8420 0.2331 0.4996; 0.6730 0.1541 0.7583; 0.8317 0.9301 0.2471; 0.6341 0.5035 0.4608; 0.8389 0.9225 0.7730", "Sc": "0.1827 0.4152 0.2229; 0.0086 0.4897 0.0022; 0.1727 0.7613 0.9827; 0.1480 0.7671 0.5191; 0.3270 0.9977 0.0034; 0.4911 0.2531 0.9870; 0.3328 0.9938 0.4878; 0.3320 0.1531 0.7420; 0.5068 0.4066 0.7050; 0.3360 0.6880 0.2453; 0.3407 0.5246 0.4787; 0.3303 0.6810 0.7439; 0.6647 0.0047 0.9897; 0.8525 0.3890 0.2866; 0.8304 0.7630 0.9931; 0.6488 0.6781 0.2333", "La": "0.1560 0.2531 0.4732; 0.1943 0.4114 0.7699; 0.0013 0.6764 0.2476; 0.6686 0.0202 0.5011; 0.8450 0.3979 0.7180; 0.6736 0.4663 0.0382; 0.8014 0.7467 0.5221; 0.6360 0.6518 0.7721", "N": "0.0006 0.9986 0.1865; 0.1674 0.2271 0.2068; 0.9699 0.1425 0.4239; 0.1717 0.4501 0.4278; 0.9954 0.9893 0.6882; 0.1502 0.2220 0.6975; 0.0067 0.1635 0.9438; 0.1946 0.4055 0.0045; 0.9951 0.4817 0.1936; 0.1828 0.7846 0.1782; 0.9953 0.6602 0.4714; 0.1492 0.9310 0.4324; 0.0236 0.5296 0.7030; 0.1509 0.7651 0.7274; 0.0023 0.6654 0.9615; 0.1516 0.9346 0.9361; 0.3354 0.0075 0.2073; 0.5022 0.2551 0.1912; 0.3715 0.1611 0.4332; 0.4879 0.4014 0.4523; 0.3278 0.9837 0.6990; 0.5213 0.2256 0.6774; 0.3207 0.1673 0.9443; 0.4817 0.4198 0.9133; 0.3751 0.5054 0.1969; 0.4914 0.7806 0.1882; 0.3162 0.6996 0.4475; 0.4967 0.9067 0.4288; 0.3559 0.5209 0.6741; 0.4907 0.7754 0.6752; 0.3501 0.6594 0.9506; 0.4907 0.9017 0.9392; 0.6617 0.0132 0.2068; 0.8381 0.2301 0.1804; 0.6789 0.2102 0.4181; 0.9045 0.3848 0.4805; 0.6638 0.9909 0.7404; 0.8325 0.1951 0.6769; 0.6770 0.1803 0.9382; 0.8580 0.3893 0.9457; 0.6727 0.4781 0.2726; 0.8109 0.7776 0.1968; 0.6065 0.6589 0.4341; 0.8503 0.9181 0.4276; 0.6662 0.4944 0.6392; 0.8383 0.7598 0.7589; 0.6513 0.6654 0.0042; 0.8466 0.9389 0.9514"}}, "notes_on_the_results": {"doubts": ["In PBEsol, the layered phase distorted past our own limit of 0.40 Å rms. It ended 0.41 Å rms from that lattice's sites.", "In LDA, the layered phase distorted past our own limit of 0.40 Å rms. It ended 0.43 Å rms from that lattice's sites."]}, "run_times": ["one phase's search with PET-MAD, and its r²SCAN+rVV10 relaxations in our DFT code, 2 runs (96 atoms): 278 to 316 s each on 8 vCPUs (AMD EPYC).", "one phase's r²SCAN+rVV10 relaxations in our DFT code as a clamped film, with starts and steps from PET-MAD (96 atoms): 257 s on 8 vCPUs (Intel Xeon).", "one route's r²SCAN+rVV10 relaxations and elastic bands in our DFT code, with starts and steps from PET-MAD (96 atoms): 1,665 s on 8 vCPUs (AMD EPYC).", "r²SCAN+rVV10 single points in our DFT code, with a search for lower electronic states and Bader charges (96 atoms): 1,085 s on 8 vCPUs (Intel Xeon).", "the phases, bands and saddle relaxed again in r²SCAN, in our DFT code, with steps from PET-MAD (96 atoms): 1,015 s on 8 vCPUs (AMD EPYC).", "r²SCAN single points in our DFT code, with a search for lower electronic states (96 atoms): 443 s on 8 vCPUs (Intel Xeon).", "the phases, bands and saddle relaxed again in PBEsol, in our DFT code, with steps from PET-MAD (96 atoms): 3,137 s on 8 vCPUs (Intel Xeon).", "PBEsol single points in our DFT code, with a search for lower electronic states (96 atoms): 279 s on 8 vCPUs (Intel Xeon).", "the phases, bands and saddle relaxed again in LDA, in our DFT code, with steps from PET-MAD (96 atoms): 1,205 s on 8 vCPUs (Intel Xeon).", "LDA single points in our DFT code, with a search for lower electronic states (96 atoms): 103 s on 8 vCPUs (Intel Xeon).", "HSE06 single points in our DFT code, with a search for lower electronic states (96 atoms): 944 s on 16 vCPUs (Intel Xeon)."]}